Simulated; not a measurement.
{"formula": "Li3BaMnN3", "space_group": "R-3", "property": "electric field gradients and quadrupole couplings", "method": {"name": "r²SCAN", "program": "dft", "known_error": "In our tests on 74 crystals, none a known magnet or with a U, 83 quadrupole couplings lay typically 10% from the measured ones, but small ones can be far off, and in four salts with nearly degenerate d orbitals Fe's Mössbauer splittings were mostly 1.6 to 3 times too large."}, "notes": ["The gradients are for atoms at rest. Vzz is the tensor's principal value of largest size. A coupling is the size of eQVzz/h, for the isotope's tabulated quadrupole moment Q (Stone, IAEA, INDC(NDS)-0833, 2021).", "The gradients are those of the magnetic state, whose order, uneven filling of the orbitals or slight distortion can give a site a gradient or an asymmetry that the structure's symmetry forbids. Where it makes a site's atoms differ, the largest is given. An NQR line leaves out the hyperfine field of that order, which would split it.", "The remaining notes are on the crystal's structure and ground state.", "r²SCAN can choose the wrong magnetic order, or give one to a crystal that really has none."], "caution": "The crystal's structure or ground state is in some doubt; see the notes after the results.", "structure": {"cell": {"a": 5.95, "c": 19.782}, "sites": [["Li", "18f", 0.0288, 0.3948, 0.3675], ["Ba", "6c", 0, 0, 0.1607], ["Mn", "6c", 0, 0, 0.4288], ["N", "18f", 0.0063, 0.2882, 0.5946]], "relaxed_in": "r²SCAN", "starting_structure": "a calculated one, made by putting other elements into a structure from the Materials Project or the Crystallography Open Database and relaxing it with the learned potential PET-OMat"}, "values": {"sites": {"Li": {"Vzz_1e21_V_per_m2": 0.118, "asymmetry": 0.64, "isotope": "7Li", "quadrupole_coupling_size_MHz": 0.114, "highest_NQR_line_MHz": 0.061}, "Ba": {"Vzz_1e21_V_per_m2": -13.2, "asymmetry": 0.0, "isotope": "137Ba", "quadrupole_coupling_size_MHz": 75.6, "highest_NQR_line_MHz": 37.8}, "Mn": {"Vzz_1e21_V_per_m2": 1.63, "asymmetry": 0.0, "Vzz_axis": "along c", "isotope": "55Mn", "quadrupole_coupling_size_MHz": 13.0, "highest_NQR_line_MHz": 3.91}, "N": {"Vzz_1e21_V_per_m2": -1.22, "asymmetry": 0.42, "isotope": "14N", "quadrupole_coupling_size_MHz": 0.602, "highest_NQR_line_MHz": 0.514}}}, "ground_state": {"method": "r²SCAN", "program": "dft", "energy_above_hull_meV_per_atom": 25, "magnetic_order": "antiferromagnetic"}, "notes_on_the_results": {"notes": ["By Löwdin's projections, Mn's d orbitals hold 5.46 electrons, and dxy + dx²−y² − (dxz + dyz)/2 − dz² is −0.33, with z along the axis of Vzz. These counts move charge from anions to cations, so they compare only between sites with like neighbours, and to about 0.03 electron. A positive imbalance makes Vzz more positive, but uneven p orbitals, which aren't counted, often outweigh it.", "The remaining notes are on the crystal's structure and ground state.", "Without a U, the gap in r²SCAN of a compound with moments on an open d shell can be several times too narrow."]}, "run_times": {"this_property": ["r²SCAN single point with electric field gradients (32 atoms, 100 k-points, spin-polarised): 33 s on 16 vCPUs (Intel Xeon).", "r²SCAN single point (32 atoms, 100 k-points, spin-polarised): 35 s on 16 vCPUs (Intel Xeon).", "Together these used 18 vCPU-minutes."]}}